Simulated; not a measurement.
{"material": "amorphous SiO₂/largely crystalline HfO₂ with an oxide layer of 50% La and 50% Mg", "family": "dipole layers between amorphous silica and largely crystalline hafnia", "design": {"dopant": "La", "codopant": "Mg", "share": 50}, "added_cations_1e14_per_cm2": {"La": 3.63, "Mg": 3.63}, "method": "Learned potentials made this structure. NEP89 quenched the two films, and PET-MAD relaxed them, and then, with every mass set to 25 u, melted the middle of the stack at 5000 K, held it at 3200 K for 4.5 ps, cooled it to 1400 K in 9 ps and then to 100 K, and relaxed it. r²SCAN at 500 eV (PAW, Γ point, dipole correction) then relaxed it for up to 12 steps, towards 0.12 eV/Å. Atoms tagged 0 stayed where the potentials put them, and those tagged 2 moved as one body. The undoped stacks' and crystalline oxides' values were calculated beforehand in the DFT code, with the same PAW files. A threshold shift is the vacuum step of a blank, which is the same stack with a layer of HfO₂, less this stack's.", "check_against_measurements": "This method missed its check: for six elements, differences between mean shifts were 0.32 V off, where 0.25 was allowed and predicting no change gives 0.44. That supports a large change's direction, and not its size. The other quantities are unchecked.", "limits": "There is no silicon channel, gate metal or fixed charge, and the layer was put at the interface by hand. The potentials have no explicit long-range electrostatics. PET-MAD's energies favour large dipoles more than r²SCAN's do, so it probably exaggerates differences between layers. The slab's free faces can set its gap. The melt's height is fixed by an assumed volume for each oxide, which the added thickness mostly repeats.", "note": "This is one small glass. Its step scatters from glass to glass by 0.6 to 1.2 V, depending on the layer, so only the mean of many is a prediction. A state's shares are as the DFT code divides it among the atoms, and another division would give other shares.", "zero_of_the_shifts": "The blank only adds HfO₂ to HfO₂, which should shift nothing, yet its vacuum step lies 0.26 ± 0.05 V from that of the stack with no layer, for an unknown cause. So the zero of these shifts is unsure by about that much, and those from the blank were mostly more negative than the measured ones.", "threshold_shift_of_all_cells_V": {"mean": -0.512, "standard_error": 0.077, "cells": 128, "mean_from_the_stack_with_no_layer": -0.247}, "r2SCAN": {"vacuum_step_hafnia_less_silica_eV": -0.498, "slab_gap_eV": 3.636, "highest_filled_state_shares": {"Si": 0.01, "O": 0.93, "Hf": 0.02, "La": 0.03, "Mg": 0.01}, "lowest_empty_state_shares": {"Si": 0.47, "O": 0.5, "Hf": 0.0, "La": 0.02, "Mg": 0.0}, "threshold_shift_V": -0.982, "largest_force_left_eV_per_angstrom": 0.117, "dopants": {"La": {"effective_coordination_number": 4.83, "oxygen_bond_angstrom": 2.405, "share_of_its_oxygens_on_Si": 0.65, "share_of_its_oxygens_on_Hf": 0.57}, "Mg": {"effective_coordination_number": 4.02, "oxygen_bond_angstrom": 1.973, "share_of_its_oxygens_on_Si": 0.53, "share_of_its_oxygens_on_Hf": 0.59}}, "Si_O_Si_bridges": 37, "oxygens_on_one_Si": 21, "O_O_bonds": 0}, "structure_from_the_learned_potentials": {"cell_angstrom": [10.5, 10.5, 29.0], "elements": "Si O Si O O O O O O Si O O Si O O O Si O O O Si O O O Si O O O O O Si O Si Si Si Si Si Si O O O O O Si Si O O O Si O O Si O Si Si O O Si O Si O O O O Si O O O O O Si O O Hf O O O O O O O O Hf Hf O Hf O O Hf O O O O O O O O O Hf Hf Hf Hf Hf Hf Hf O Hf O O O O O Hf Hf Hf Hf O O O Hf O O O Hf O O O Hf O O O O O Hf Hf O O O O Hf O Hf O O O La La O La O O O Mg Mg O La Mg O Mg O O O", "tags": "001010011000010001111111000001010000111000110110110101100110010001101110211221221112112121212112221212111221111211212211222211222212122112121221111111111111111111", "positions_angstrom": [[4.132, 8.754, 5.98], [2.688, 8.373, 5.279], [10.258, 9.884, 12.819], [7.721, 10.191, 6.342], [10.119, 8.416, 12.0], [3.812, 10.216, 6.588], [1.936, 1.716, 6.099], [4.378, 2.506, 10.368], [7.673, 7.964, 12.71], [5.612, 3.394, 6.692], [0.353, 2.418, 8.189], [10.269, 0.332, 6.695], [8.254, 7.881, 8.516], [9.543, 2.819, 10.402], [8.756, 3.938, 7.951], [3.432, 5.638, 8.399], [9.342, 2.672, 8.782], [2.573, 0.647, 10.764], [4.096, 10.217, 12.765], [3.996, 2.015, 15.886], [4.217, 6.006, 14.231], [5.076, 5.013, 10.297], [8.494, 1.989, 15.362], [2.139, 7.093, 10.471], [0.407, 1.832, 6.65], [3.043, 1.366, 8.368], [9.001, 9.326, 8.499], [4.945, 4.82, 6.269], [0.233, 7.231, 5.6], [1.393, 10.08, 12.793], [9.237, 6.753, 6.038], [5.664, 6.618, 14.678], [8.638, 3.799, 6.324], [2.546, 6.866, 9.024], [3.883, 5.871, 6.844], [1.753, 7.31, 6.126], [2.72, 0.416, 12.357], [7.683, 2.736, 14.193], [4.97, 0.003, 9.782], [9.83, 2.774, 5.823], [2.514, 5.866, 5.948], [5.71, 3.415, 8.297], [0.428, 2.193, 12.618], [1.617, 3.069, 13.267], [7.04, 8.724, 6.122], [8.463, 2.78, 12.708], [2.86, 1.973, 13.016], [8.46, 1.379, 8.304], [5.574, 3.51, 9.903], [9.393, 0.382, 11.758], [4.424, 7.41, 6.868], [8.812, 7.462, 11.659], [5.634, 8.903, 5.318], [5.315, 6.081, 11.471], [9.575, 1.986, 11.819], [9.16, 6.843, 7.661], [8.917, 5.226, 5.611], [3.797, 1.098, 9.782], [8.224, 7.52, 10.103], [3.354, 1.25, 6.8], [6.888, 8.104, 7.644], [9.251, 5.953, 12.041], [7.098, 3.296, 6.027], [4.581, 2.198, 6.288], [8.854, 0.055, 7.454], [1.673, 4.474, 12.537], [8.179, 10.461, 17.8], [1.863, 7.658, 7.745], [9.715, 9.972, 14.283], [6.637, 5.524, 12.286], [9.207, 7.43, 16.404], [8.114, 7.74, 5.376], [9.105, 1.526, 23.667], [6.492, 4.995, 18.329], [7.876, 5.055, 20.037], [6.296, 1.524, 23.717], [9.106, 5.028, 23.665], [5.41, 8.648, 19.763], [1.366, 3.275, 21.906], [3.862, 8.524, 23.668], [0.092, 8.193, 16.756], [0.231, 1.623, 16.877], [1.653, 8.437, 18.153], [10.4, 10.273, 23.294], [7.836, 3.448, 17.895], [3.94, 3.305, 19.575], [3.856, 1.531, 23.663], [7.741, 4.334, 14.582], [7.734, 1.526, 22.194], [5.11, 1.659, 19.202], [3.897, 6.774, 21.708], [0.633, 7.107, 19.25], [9.112, 8.527, 23.668], [4.922, 3.944, 17.567], [5.258, 4.999, 19.856], [3.853, 5.028, 23.669], [6.295, 5.024, 23.719], [3.891, 3.282, 21.708], [7.481, 6.309, 14.014], [5.15, 6.775, 23.294], [6.831, 8.736, 18.058], [2.485, 5.026, 22.192], [8.956, 3.213, 19.616], [9.345, 6.531, 19.575], [4.252, 6.92, 19.603], [6.616, 3.275, 21.905], [10.403, 6.775, 23.29], [0.421, 9.909, 18.934], [8.727, 6.378, 17.644], [7.858, 1.513, 20.123], [2.495, 3.016, 18.157], [9.142, 3.274, 21.711], [3.035, 3.731, 16.284], [1.407, 1.244, 18.42], [7.733, 5.026, 22.194], [4.191, 10.305, 19.474], [9.145, 10.274, 21.71], [1.047, 5.026, 23.715], [9.282, 6.496, 15.061], [9.135, 10.477, 19.565], [1.046, 1.524, 23.721], [6.302, 8.527, 23.72], [6.62, 10.274, 21.902], [5.146, 3.276, 23.292], [1.505, 3.211, 14.861], [2.763, 10.229, 17.977], [6.621, 6.776, 21.907], [5.153, 10.274, 23.292], [1.37, 10.276, 21.906], [3.896, 10.272, 21.711], [8.258, 8.473, 19.736], [9.146, 6.777, 21.708], [10.271, 4.638, 19.098], [2.489, 8.526, 22.194], [2.482, 1.526, 22.195], [2.733, 1.454, 20.115], [2.753, 5.036, 20.092], [1.372, 6.777, 21.9], [2.865, 6.771, 14.608], [10.396, 3.274, 23.294], [10.337, 1.752, 19.611], [7.738, 8.526, 22.195], [1.053, 8.524, 23.717], [2.829, 8.567, 20.034], [7.846, 8.318, 16.284], [9.986, 3.888, 16.264], [5.923, 9.614, 11.591], [4.1, 6.029, 12.57], [6.046, 1.664, 16.985], [3.025, 6.926, 18.039], [5.441, 10.038, 17.654], [1.413, 4.902, 16.747], [4.465, 2.47, 14.058], [1.559, 5.39, 18.618], [6.985, 3.204, 10.512], [1.506, 6.654, 12.805], [9.427, 0.328, 16.02], [5.38, 7.577, 10.918], [8.065, 4.395, 11.494], [6.274, 2.03, 14.035], [4.167, 4.427, 14.672], [5.93, 6.859, 18.056]]}, "structure_after_r2SCAN": {"cell_angstrom": [10.5, 10.5, 29.0], "elements": "Si O Si O O O O O O Si O O Si O O O Si O O O Si O O O Si O O O O O Si O Si Si Si Si Si Si O O O O O Si Si O O O Si O O Si O Si Si O O Si O Si O O O O Si O O O O O Si O O Hf O O O O O O O O Hf Hf O Hf O O Hf O O O O O O O O O Hf Hf Hf Hf Hf Hf Hf O Hf O O O O O Hf Hf Hf Hf O O O Hf O O O Hf O O O Hf O O O O O Hf Hf O O O O Hf O Hf O O O La La O La O O O Mg Mg O La Mg O Mg O O O", "tags": "001010011000010001111111000001010000111000110110110101100110010001101110211221221112112121212112221212111221111211212211222211222212122112121221111111111111111111", "positions_angstrom": [[4.132, 8.754, 5.98], [2.688, 8.373, 5.279], [10.126, 9.821, 12.742], [7.721, 10.191, 6.342], [10.002, 8.36, 11.934], [3.812, 10.216, 6.588], [1.936, 1.716, 6.099], [4.417, 2.364, 10.376], [7.593, 7.834, 12.714], [5.612, 3.394, 6.692], [0.353, 2.418, 8.189], [10.269, 0.332, 6.695], [8.254, 7.881, 8.516], [9.517, 2.773, 10.396], [8.756, 3.938, 7.951], [3.432, 5.638, 8.399], [9.342, 2.672, 8.782], [2.509, 0.548, 10.693], [3.965, 10.097, 12.727], [3.858, 1.833, 15.735], [4.005, 5.887, 14.208], [4.978, 4.882, 10.348], [8.265, 1.876, 15.289], [2.098, 7.084, 10.458], [0.407, 1.832, 6.65], [3.043, 1.366, 8.368], [9.001, 9.326, 8.499], [4.945, 4.82, 6.269], [0.233, 7.231, 5.6], [1.258, 10.006, 12.709], [9.237, 6.753, 6.038], [5.401, 6.555, 14.701], [8.638, 3.799, 6.324], [2.546, 6.866, 9.024], [3.883, 5.871, 6.844], [1.753, 7.31, 6.126], [2.606, 0.307, 12.288], [7.496, 2.689, 14.129], [4.904, -0.131, 9.739], [9.83, 2.774, 5.823], [2.514, 5.866, 5.948], [5.71, 3.415, 8.297], [0.294, 2.038, 12.601], [1.492, 2.944, 13.17], [7.04, 8.724, 6.122], [8.392, 2.784, 12.712], [2.742, 1.868, 12.916], [8.46, 1.379, 8.304], [5.551, 3.429, 9.906], [9.22, 0.325, 11.716], [4.424, 7.41, 6.868], [8.719, 7.376, 11.627], [5.634, 8.903, 5.318], [5.202, 5.973, 11.502], [9.44, 1.928, 11.795], [9.16, 6.843, 7.661], [8.917, 5.226, 5.611], [3.772, 0.998, 9.768], [8.117, 7.525, 10.087], [3.354, 1.25, 6.8], [6.888, 8.104, 7.644], [9.247, 5.881, 11.863], [7.098, 3.296, 6.027], [4.581, 2.198, 6.288], [8.854, 0.055, 7.454], [1.545, 4.329, 12.414], [8.039, 10.087, 17.597], [1.863, 7.658, 7.745], [9.565, 9.855, 14.202], [6.528, 5.488, 12.351], [9.073, 7.173, 16.258], [8.114, 7.74, 5.376], [8.913, 1.267, 23.539], [6.304, 4.731, 18.235], [7.684, 4.802, 19.918], [6.104, 1.264, 23.589], [8.914, 4.769, 23.536], [5.24, 8.394, 19.598], [1.174, 3.015, 21.777], [3.669, 8.265, 23.54], [-0.118, 8.015, 16.656], [0.064, 1.464, 16.763], [1.474, 8.2, 18.04], [10.208, 10.014, 23.166], [7.643, 3.197, 17.789], [3.752, 3.048, 19.456], [3.664, 1.272, 23.535], [7.484, 4.265, 14.602], [7.541, 1.266, 22.066], [4.924, 1.401, 19.085], [3.705, 6.514, 21.58], [0.434, 6.885, 19.144], [8.92, 8.267, 23.54], [4.736, 3.692, 17.477], [5.072, 4.745, 19.76], [3.661, 4.769, 23.54], [6.103, 4.765, 23.59], [3.699, 3.022, 21.58], [7.271, 6.312, 14.15], [4.958, 6.516, 23.166], [6.632, 8.45, 17.894], [2.292, 4.767, 22.064], [8.769, 2.951, 19.5], [9.154, 6.283, 19.464], [4.073, 6.663, 19.483], [6.424, 3.016, 21.776], [10.211, 6.516, 23.161], [0.248, 9.67, 18.826], [8.582, 6.165, 17.513], [7.673, 1.237, 19.971], [2.33, 2.745, 18.027], [8.95, 3.014, 21.582], [2.86, 3.527, 16.187], [1.221, 1.001, 18.296], [7.541, 4.766, 22.066], [4.006, 10.054, 19.339], [8.953, 10.014, 21.582], [0.854, 4.766, 23.587], [9.26, 6.222, 14.94], [8.939, 10.202, 19.42], [0.854, 1.265, 23.593], [6.11, 8.267, 23.591], [6.427, 10.015, 21.774], [4.953, 3.016, 23.164], [1.366, 3.082, 14.761], [2.585, 9.983, 17.84], [6.429, 6.517, 21.779], [4.961, 10.014, 23.164], [1.177, 10.016, 21.778], [3.704, 10.012, 21.583], [8.046, 8.213, 19.595], [8.954, 6.517, 21.58], [10.072, 4.397, 18.982], [2.296, 8.267, 22.066], [2.29, 1.266, 22.066], [2.544, 1.193, 19.985], [2.566, 4.771, 19.967], [1.18, 6.518, 21.772], [2.62, 6.598, 14.563], [10.204, 3.014, 23.166], [10.14, 1.494, 19.472], [7.545, 8.266, 22.067], [0.86, 8.264, 23.589], [2.651, 8.321, 19.903], [7.583, 7.838, 15.949], [9.807, 3.749, 16.184], [5.81, 9.473, 11.586], [3.953, 5.929, 12.553], [5.858, 1.438, 16.86], [2.843, 6.674, 17.934], [5.28, 9.784, 17.514], [1.252, 4.702, 16.689], [4.34, 2.376, 13.93], [1.356, 5.179, 18.546], [6.984, 3.181, 10.494], [1.324, 6.514, 12.715], [9.267, 0.233, 15.894], [5.259, 7.447, 10.891], [7.982, 4.398, 11.522], [6.137, 1.937, 13.823], [4.009, 4.302, 14.626], [5.744, 6.582, 17.923]]}, "run_times": ["melt and quench of 2 cells with the learned potential PET-MAD, 64 runs (162 atoms): 2,331 to 4,431 s each on 4 vCPUs (AMD EPYC, Intel Xeon).", "r²SCAN relaxation, 128 runs (162 atoms): 132 to 919 s each on 16 vCPUs (AMD EPYC, Intel Xeon).", "HSE06 single point, 4 runs (162 atoms): 407 to 680 s each on 16 vCPUs (AMD EPYC, Intel Xeon)."]}